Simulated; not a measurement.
{"formula": "BaMnNpO5", "space_group": "C2/c", "property": "electric field gradients and quadrupole couplings", "method": {"name": "r²SCAN+U (U = 1.7 eV on Mn and 1 eV on Np)", "program": "dft", "known_error": "In our tests on 74 crystals, none a known magnet or with a U, 83 quadrupole couplings lay typically 10% from the measured ones, but small ones can be far off, and in four salts with nearly degenerate d orbitals Fe's Mössbauer splittings were mostly 1.6 to 3 times too large."}, "notes": ["The gradients are for atoms at rest. Vzz is the tensor's principal value of largest size. A coupling is the size of eQVzz/h, for the isotope's tabulated quadrupole moment Q (Stone, IAEA, INDC(NDS)-0833, 2021). A site's number counts its element's sites in the structure's order.", "Spin–orbit coupling is left out, which can move the gradients at and beside Np. In our tests it moved some heavy elements' by next to nothing, and Bi's in Bi₂Se₃ by over half.", "The gradients are those of the magnetic state, whose order, uneven filling of the orbitals or slight distortion can give a site a gradient or an asymmetry that the structure's symmetry forbids. Where it makes a site's atoms differ, the largest is given. An NQR line leaves out the hyperfine field of that order, which would split it.", "The remaining notes are on the crystal's structure and ground state.", "The ground state's moments on neptunium are the spins alone, without the orbital moments that spin–orbit coupling brings. The real moments on neptunium, and their order, may be quite different, or they may vanish.", "In our tests on oxides, the gap in r²SCAN with a U missed measured ones by 0.5 eV on average, and was about as often too wide as too narrow.", "With spin–orbit coupling a gap in r²SCAN+U is usually too narrow, so it needn't be nearer the real one than the gap without.", "r²SCAN+U can choose the wrong magnetic order, or give one to a crystal that really has none."], "caution": "Some of these results are doubtful; see the notes after them.", "structure": {"cell": {"a": 7.332, "b": 9.916, "c": 8.077, "beta": 114.51}, "sites": [["Ba", "4e", 0, 0.3289, 0.25], ["Mn", "4e", 0, 0.6906, 0.25], ["Np", "4a", 0, 0, 0], ["O", "4e", 0, 0.063, 0.25], ["O", "8f", 0.0899, 0.195, 0.5903], ["O", "8f", 0.208, 0.4441, 0.9066]], "relaxed_in": "r²SCAN+U (U = 1.7 eV on Mn and 1 eV on Np)", "starting_structure": "a calculated one from the Alexandria database"}, "values": {"sites": {"Ba": {"Vzz_1e21_V_per_m2": 19.6, "asymmetry": 0.18, "isotope": "137Ba", "quadrupole_coupling_size_MHz": 112, "highest_NQR_line_MHz": 56.1}, "Mn": {"Vzz_1e21_V_per_m2": 2.45, "asymmetry": 0.23, "Vzz_axis": "at 44° to its shortest bond (to O)", "isotope": "55Mn", "quadrupole_coupling_size_MHz": 19.5, "highest_NQR_line_MHz": 5.8}, "Np": {"Vzz_1e21_V_per_m2": null}, "O1": {"Vzz_1e21_V_per_m2": 3.28, "asymmetry": 0.61, "isotope": "17O", "quadrupole_coupling_size_MHz": 2.03, "highest_NQR_line_MHz": 0.573}, "O2": {"Vzz_1e21_V_per_m2": 3.16, "asymmetry": 0.65, "isotope": "17O", "quadrupole_coupling_size_MHz": 1.96, "highest_NQR_line_MHz": 0.548}, "O3": {"Vzz_1e21_V_per_m2": 4.01, "asymmetry": 0.23, "isotope": "17O", "quadrupole_coupling_size_MHz": 2.48, "highest_NQR_line_MHz": 0.737}}}, "ground_state": {"method": "r²SCAN+U", "program": "dft", "energy_above_hull_meV_per_atom": 85, "magnetic_order": "ferromagnetic"}, "notes_on_the_results": {"notes": ["In 10²¹ V/m², Vzz comes out as −15.7 (asymmetry 0.80) at Np. That isn't given as a value, since the f shell may be partly filled, and this calculation can't be relied on for which of its orbitals are filled.", "By Löwdin's projections, Mn's d orbitals hold 5.22 electrons, and dxy + dx²−y² − (dxz + dyz)/2 − dz² is +0.01, with z along the axis of Vzz. These counts move charge from anions to cations, so they compare only between sites with like neighbours, and to about 0.03 electron. A positive imbalance makes Vzz more positive, but uneven p orbitals, which aren't counted, often outweigh it.", "Where the asymmetry is near 1, Vzz's sign and axis say little.", "The remaining notes are on the crystal's structure and ground state.", "The gap depends on the magnetic order: on the k-points of the final runs in r²SCAN+U, an order with opposed spins at +10.1 meV per Mn or Np atom has a gap about 0.5 eV wider than the given order's.", "The electrons with a U may settle in several states, and this is the lowest that a search found in this cell."]}, "run_times": {"this_property": ["r²SCAN+U single point with electric field gradients (16 atoms, 180 k-points, spin-polarised): 19 s on 16 vCPUs (AMD EPYC).", "r²SCAN+U single point (16 atoms, 180 k-points, spin-polarised): 56 s on 16 vCPUs (Intel Xeon).", "Together these used 20 vCPU-minutes."]}}